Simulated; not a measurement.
{"formula": "Pd4Au3Al2", "space_group": "C2/m", "property": "Bader charges", "method": {"name": "r²SCAN, with Bader's analysis of the density", "program": "our DFT code", "known_error": "In our tests on over 100 crystals, our DFT code's and VASP's mean charges of an element differed by 0.01 e in the median, and by about 0.3 e at most, in perchlorates, where our DFT code's match a calculation with all the electrons."}, "notes": ["Sites are numbered by element in the order of the structure's list, and are given only where an element's atoms differ by 0.05 e or more.", "A Bader charge is not an oxidation state: in a salt it's usually smaller, and in an alloy it also counts how the atoms share the space.", "Our own script averages the atoms' charges, and gives any maximum of the density on a bond between two like atoms of a non-metal or metalloid to those atoms.", "Electrons between the atoms, as in an electride, count as an atom's unless the density has a maximum there.", "The values leave out spin–orbit coupling."], "structure": {"cell": {"a": 8.687, "b": 3.819, "c": 8.659, "beta": 102.21}, "sites": [["Pd", "4i", 0.0162, 0, 0.3162], ["Pd", "4i", 0.3202, 0, 0.1175], ["Au", "2a", 0, 0, 0], ["Au", "4i", 0.3404, 0, 0.4433], ["Al", "4i", 0.3264, 0, 0.7808]], "relaxed_in": "r²SCAN", "starting_structure": "a calculated one from the Alexandria database"}, "values": {"mean_charges_e": {"Pd": -0.58, "Au": -0.44, "Al": 1.82}, "charges_of_unlike_sites_e": {"Pd1": -0.52, "Pd2": -0.63, "Au1": -0.53, "Au2": -0.4}, "mean_basin_volumes_Å3": {"Pd": 17.5, "Au": 18.7, "Al": 7.1}}, "ground_state": {"method": "r²SCAN", "program": "our DFT code", "energy_above_hull_meV_per_atom": 86, "magnetic_order": "none"}, "run_times": {"this_property": ["Our DFT code, r²SCAN single point with Bader charges (9 atoms, 675 k-points): 16 s on 16 vCPUs (AMD EPYC)."]}}